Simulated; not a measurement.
{"formula": "MgCoTeO6", "space_group": "P-31c", "property": "orbital make-up of the electronic states", "method": {"name": "r²SCAN+U (U = 2.3 eV on Co), with Löwdin's projections of the states", "program": "our DFT code", "known_error": "In our tests on eleven compounds of Cr to Ni, VASP's U, which acts on other orbitals than our DFT code's, gave the d states 1 to 9 points more of the valence edge, in one made the lowest empty state another band's, and moved the d states' centre up by up to 0.4 eV and the anion's p down by up to 0.6 in the five where those were compared, while another choice of orbitals often changes a share by 10 to 60% of itself."}, "notes": ["Our DFT code projects the states on free atoms' orbitals, made orthogonal by Löwdin's method, and our own script averages over energy, so counts and shares are approximate.", "A shell's centre is the mean energy of the middle 80% of its filled states, over all its element's atoms, and its marks are the means around their 10% and 90% points. Its count includes its share of the bonds, so a formally empty shell has one too.", "What a shell has below the lowest energy that is counted, as in the 2s bands of N, O and F, is left out, so its count can be short.", "Energies are from the valence-band top, and states are counted down to −12 eV, or −17 for Te 5s. A shell may have gaps between its marks, so its centre is a mean and needn't be a level. Weight in a distant band can pull a mark far out, and the centre too.", "The U lowers the filled states of the shell that it acts on and raises the empty ones, so these figures depend on its size.", "The shares of the highest filled and the lowest empty state are means over any states that are degenerate with them. Those within 0.3 eV can differ, since a flatter band nearby can outweigh that state.", "The rest of the states lies in shells that aren't named, such as most elements' outer s, or in no orbital, as between the atoms. Most metals' empty p shells aren't projected on, so their neighbours' counts and shares take in part of that weight.", "These states are calculated without spin–orbit coupling, which would split Te 5p.", "The remaining notes are on the crystal's structure and ground state.", "In our tests on oxides, the gap in r²SCAN with a U missed measured ones by 0.5 eV on average, and was about as often too wide as too narrow.", "r²SCAN+U can choose the wrong magnetic order, or give one to a crystal that really has none."], "caution": "The crystal's structure or ground state is in some doubt; see the notes after the results.", "values": {"filled_shells": {"Co 3d": {"electrons_per_atom": 6.9, "centre_eV": -3.55, "lower_mark_eV": -6.0, "upper_mark_eV": -0.9}, "Te 5s": {"electrons_per_atom": 0.7, "centre_eV": -9.41, "lower_mark_eV": -9.6, "upper_mark_eV": -7.1}, "Te 5p": {"electrons_per_atom": 1.2, "centre_eV": -5.44, "lower_mark_eV": -6.3, "upper_mark_eV": -2.7}, "O 2p": {"electrons_per_atom": 5.0, "centre_eV": -2.7, "lower_mark_eV": -5.8, "upper_mark_eV": -0.5}}, "shares_within_0.3_eV_of_the_valence_band_top_percent": {"O 2p": 86, "Co 3d": 13, "the rest": 1}, "shares_within_0.3_eV_of_the_conduction_band_bottom_percent": {"Co 3d": 77, "O 2p": 21, "Te 5s": 1, "the rest": 1}, "shares_of_the_highest_filled_state_percent": {"O 2p": 82, "Co 3d": 17, "the rest": 1}, "shares_of_the_lowest_empty_state_percent": {"Co 3d": 80, "O 2p": 17, "Te 5s": 2, "the rest": 1}}, "structure": {"cell": {"a": 4.929, "c": 9.02}, "sites": [["Mg", "2b", 0, 0, 0], ["Co", "2c", "1/3", "2/3", 0.25], ["Te", "2d", "2/3", "1/3", 0.25], ["O", "12i", 0.0084, 0.3584, 0.1358]], "relaxed_in": "r²SCAN+U (U = 2.3 eV on Co)", "starting_structure": "a calculated one from the Alexandria database"}, "ground_state": {"method": "r²SCAN+U", "program": "our DFT code", "energy_above_hull_meV_per_atom": 46, "magnetic_order": "antiferromagnetic"}, "notes_on_the_results": {"notes": ["The remaining notes are on the crystal's structure and ground state.", "The electrons with a U may settle in several states, and this is the lowest that a search found in this cell."]}, "run_times": {"this_property": ["Our DFT code, r²SCAN+U single point with density of states (36 atoms, 45 k-points, 462-point k-mesh for the density of states, spin-polarised): 73 s on 16 vCPUs (AMD EPYC)."]}}